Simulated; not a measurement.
{"formula": "Cu4Au4Zn", "space_group": "I4/mmm", "property": "plasma frequency and Fermi velocity", "method": {"name": "r²SCAN", "program": "The DFT code and BoltzTraP2 26.3.1", "known_error": "In our tests on 28 metals, its plasma frequencies missed the measured ones by 13% in the median and were mostly too high, most of all in the magnets Fe and FeSn, at 1.7 and 2.6 times the measured."}, "notes": ["BoltzTraP2 interpolated the bands from 997 irreducible k-points. The sums over the Fermi surface are at 300 K, without spin–orbit coupling. The plasma frequency is Drude's, unscreened. All electrons are taken to have one mean free path λ, which isn't calculated. Correlations that make electrons heavier are left out."], "structure": {"cell": {"a": 8.25, "c": 3.828}, "sites": [["Cu", "8h", 0.3366, 0.3366, 0], ["Au", "8i", 0.316, 0, 0], ["Zn", "2a", 0, 0, 0]], "relaxed_in": "r²SCAN", "starting_structure": "a calculated one from the Alexandria database"}, "values": {"plasma_frequency_eV": 7.34, "rms_fermi_velocity_1e5_m_per_s": 10.9, "resistivity_times_mean_free_path_1e-16_ohm_m2": 10.5, "lowest_plasma_frequency_eV": 7.26, "highest_plasma_frequency_eV": 7.51, "resistivity_times_mean_free_path_along_best_axis_1e-16_ohm_m2": 9.64, "resistivity_times_mean_free_path_along_worst_axis_1e-16_ohm_m2": 11.0}, "ground_state": {"method": "r²SCAN", "program": "dft", "energy_above_hull_meV_per_atom": 9, "magnetic_order": "none"}, "notes_on_the_results": {"notes": ["The plasma frequency is 7.26 eV in the ab plane and 7.51 along c, with a root mean square of 7.34. On their own k-mesh, these sums have 0.25 states per eV and atom at the Fermi level.", "The resistivity times λ is 11.0 × 10⁻¹⁶ Ω m² in the ab plane and 9.64 along c, with a harmonic mean of 10.5."]}, "run_times": {"this_property": ["r²SCAN single point with band energies, 2 runs (9 atoms, 320 k-points): 19 s (bands at 78 k-points) and 25 s (bands at 159 k-points) on 4 vCPUs (AMD EPYC).", "r²SCAN single point with band energies, 5 runs (9 atoms, 320 k-points): from 14 s (bands at 320 k-points) to 22 s (bands at 997 k-points) on 16 vCPUs (AMD EPYC), summing to 88 s.", "BoltzTraP2, band interpolation and Boltzmann transport, 4 runs (9 atoms): from 10 s (5 bands, 78 irreducible k-points) to 19 s (6 bands, 997 irreducible k-points) on 4 vCPUs (AMD EPYC), summing to 59 s.", "Together these used 30 vCPU-minutes."]}}